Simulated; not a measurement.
{"formula": "VS2", "space_group": "P6_3/mmc", "property": "magnetic ground state among collinear orders", "method": {"name": "r²SCAN+rVV10", "program": "dft", "known_error": "On metals of V to Ni other than oxides and halides in our tests, it told rightly whether a magnet has a net moment or is an antiferromagnet in 82 of 96, made strong magnets' net moments 14% too large on average, and gave moments to 13 of 22 that have no magnetic order. Its competing phases and elements may have used any of our builds. Put on one zero, their energies agreed within 0.13 meV per atom in nine of ten, but about one magnetic run in fifty ended in another state."}, "notes": ["The moments are spins alone, and a site's is that within a sphere whose radius is about 0.4 of its atom's shortest bond.", "A label such as V1 counts that element's sites, in the structure's order.", "Moments that are too large can reverse the polarisation's sign, as they do in iron.", "In our tests, without rVV10, r²SCAN made most magnetic metals' net moments too large, a few by over half. A weak moment can be several times too large, and even a large one may not be real.", "Without a U, r²SCAN+rVV10 can turn an insulating sulfide or selenide with moments into a metal, as r²SCAN did GaV₄S₈ in our tests, though most such metals had no gap in HSE06 either."], "caution": "Some of these results are doubtful; see the notes after them.", "values": {"magnetic_order": "ferromagnetic", "kind_of_order_is_decided_in_this_method": false, "net_moment_μB_per_formula_unit": 0.92, "magnetisation_T": 0.21, "site_moments_μB": {"V1": 0.9, "V2": 0.89, "S1": -0.08, "S2": -0.06}, "spin_polarisation_at_fermi_level_percent": -29, "list_of_orders": [{"order": "parallel spins", "energy_meV_per_magnetic_atom": 0}, {"order": "spins opposed in none of the V1–V1 pairs at 3.20 Å and half of the V1–V2 pairs at 5.90 Å", "energy_meV_per_magnetic_atom": 0.1}, {"order": "spins opposed in none of the V1–V1 pairs at 3.20 Å and all of the V1–V2 pairs at 5.90 Å", "energy_meV_per_magnetic_atom": 0.4}]}, "structure": {"cell": {"a": 3.203, "c": 23.602}, "sites": [["V", "2a", 0, 0, 0], ["V", "2b", 0, 0, 0.25], ["S", "4f", "1/3", "2/3", 0.0612], ["S", "4f", "1/3", "2/3", 0.6877]], "relaxed_in": "r²SCAN+rVV10", "starting_structure": "a guess, made by putting other elements into a known structure and scaling its cell"}, "ground_state": {"method": "r²SCAN+rVV10", "program": "dft", "energy_above_hull_meV_per_atom": 22}, "notes_on_the_results": {"notes": ["By their coarse meshes of k-points, the list's energies can be several meV off.", "The polarisation is averaged over about 0.1 eV, and is negative since it favours the minority spin.", "Another structure of this formula, one from the Materials Project in space group P6_3/mmc too but with its atoms arranged differently, lies 8 meV per atom below the crystal.", "The magnetic order is undecided, since the lowest states are too close to rank with confidence. One of them has opposed spins and no net moment, and the values are for another.", "This is the lowest state found from eight collinear starts. The list's distances and energies, per V, are from rougher runs with fewer k-points, on the structure relaxed from parallel spins. With the two compared states relaxed and with the full k-points, the best other state lies 0.2 meV per V higher. The list leaves out further states, from +31 up."]}}